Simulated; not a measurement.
{"formula": "SrCaSn", "space_group": "P4/nmm", "property": "Bader charges", "method": {"name": "r²SCAN, with Bader's analysis of the density", "program": "our DFT code", "known_error": "In our tests on over 100 crystals, our DFT code's and VASP's mean charges of an element differed by 0.01 e in the median, and by about 0.3 e at most, in perchlorates, where our DFT code's match a calculation with all the electrons."}, "notes": ["A Bader charge is not an oxidation state: in a salt it's usually smaller, and in an alloy it also counts how the atoms share the space.", "Our own script averages the atoms' charges, and gives any maximum of the density on a bond between two like atoms of a non-metal or metalloid to those atoms.", "The values leave out spin–orbit coupling.", "The remaining notes are on the crystal's structure and ground state.", "With spin–orbit coupling a gap in r²SCAN is usually too narrow, so it needn't be nearer the real one than the gap without."], "caution": "The crystal's structure or ground state is in some doubt; see the notes after the results.", "structure": {"origin_choice": 2, "cell": {"a": 5.117, "c": 8.274}, "sites": [["Sr", "2c", 0.25, 0.25, 0.3596], ["Ca", "2a", 0.75, 0.25, 0], ["Sn", "2c", 0.25, 0.25, 0.7647]], "relaxed_in": "r²SCAN", "starting_structure": "a calculated one from the Alexandria database"}, "values": {"mean_charges_e": {"Sr": 1.34, "Ca": 1.28, "Sn": -2.62}, "mean_basin_volumes_Å3": {"Sr": 25.3, "Ca": 16.7, "Sn": 66.4}}, "ground_state": {"method": "r²SCAN", "program": "our DFT code", "energy_above_hull_meV_per_atom": 55, "magnetic_order": "none"}, "notes_on_the_results": {"notes": ["The remaining notes are on the crystal's structure and ground state.", "The crystal lies 55 meV per atom above another structure of this formula, a measured one (COD 1528699) in space group Pnma.", "In r²SCAN, a gap as narrow as this crystal's is often half the real one, or less."]}, "run_times": {"this_property": ["Our DFT code, r²SCAN single point with Bader charges (6 atoms, 192 k-points): 13 s on 4 vCPUs (Intel Xeon)."]}}